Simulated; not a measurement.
{"formula": "Ac2IrBr", "space_group": "R-3m", "property": "Mössbauer parameters", "of": {"nucleus": "193Ir"}, "method": {"name": "r²SCAN+rVV10", "program": "dft", "known_error": "These runs use's own PAW data, which differ from the ground state's."}, "notes": ["Spin–orbit coupling is left out, which can move the gradients at and beside Ir. In our tests it moved some heavy elements' by next to nothing, and Bi's in Bi₂Se₃ by over half."], "values": {"sites": {"Ir": {"isomer_shift_mm_per_s": 3.28, "quadrupole_splitting_mm_per_s": -1.83, "Vzz_1e21_V_per_m2": -11.9, "asymmetry": 0, "Vzz_axis": "along c"}}}, "structure": {"cell": {"a": 4.321, "c": 24.405}, "sites": [["Ac", "6c", 0, 0, 0.2679], ["Ir", "3a", 0, 0, 0], ["Br", "3b", 0, 0, 0.5]], "relaxed_in": "r²SCAN+rVV10", "starting_structure": "a calculated one from the Alexandria database"}, "ground_state": {"method": "r²SCAN+rVV10", "program": "dft", "energy_above_hull_meV_per_atom": 0, "magnetic_order": "none"}, "notes_on_the_results": {"notes": ["The parameters are for atoms at rest. Velocities are for the γ ray of 73 keV. The splitting has the sign of eQVzz, for the ground level's tabulated quadrupole moment Q of +751 mb (Stone, IAEA, INDC(NDS)-0833, 2021).", "By Löwdin's projections in the DFT code, Ir's d orbitals hold 8.09 electrons, and dxy + dx²−y² − (dxz + dyz)/2 − dz² is −0.01, with z along the axis of Vzz. These counts move charge from anions to cations, so they compare only between sites with like neighbours, and to about 0.03 electron. A positive imbalance makes Vzz more positive, but uneven p orbitals, which aren't counted, often outweigh it.", "The isomer shift is against Ir metal, from the density at the nucleus by a straight line that is fitted to the measured shifts of 7 sites. So few sites make the known error itself unsure, and five of them are complex ions, which we calculated in salts of our own choice."]}, "run_times": {"this_property": ["r²SCAN+rVV10 single point with electric field gradients (4 atoms, 8,788 k-points): 84 s on 4 vCPUs (Intel Xeon).", "r²SCAN+rVV10 single point with electric field gradients on a coarser k-mesh as a check (4 atoms, 3,200 k-points): 23 s on 4 vCPUs (Intel Xeon).", "r²SCAN+rVV10 single point (4 atoms, 2,025 k-points): 68 s on 4 vCPUs (Intel Xeon).", "Together these used 12 vCPU-minutes."]}}